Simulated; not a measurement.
{"formula": "TlAgTe", "space_group": "Pnma", "property": "point defect", "of": {"defect": "I on Te's site"}, "method": {"name": "HSE06 supercell at one k-point, with the atoms held where r²SCAN+rVV10 left them after a search in PBEsol, and corrected for its size", "program": "VASP 6.6.1, with our DFT code for the band gap and the permittivities, and pydefect 0.10.1 for the correction"}, "notes": ["Charges from +1 to −1 were calculated, in a supercell of 48 atoms whose images lie 11.7 Å apart. There, at one mean-value k-point, away from Γ, VASP relaxed ten defect structures with PBEsol, and then, with r²SCAN+rVV10, the best at each charge that the defect held. A relaxation stops, often at its first step in the second functional, once it is predicted to gain under 4 meV more in the first or 8 meV in the second, and that gain is counted. One that runs out of steps may have up to 50 meV left. The size correction (after Kumagai and Oba) uses a static permittivity of 30 to 44 by axis.", "Only the nearest neighbours are listed, so longer bonds may be left out.", "A shallow level's depth isn't the hybrid's own, since the model takes its mass and permittivity from the study in r²SCAN.", "The remaining notes are on the crystal's structure and ground state.", "r²SCAN+rVV10 puts Cu's and Ag's filled d levels too high, so such a compound's gap is typically 0.6 to 1.1 eV too narrow, and can close.", "With spin–orbit coupling a gap in r²SCAN+rVV10 is usually too narrow, so it needn't be nearer the real one than the gap without."], "caution": "Some of these results are doubtful; see the notes after them.", "values": {"host_band_gap_eV": 1.08, "stable_charges": [1, 0], "transition_levels": [{"charges": "+1/0", "above_valence_band_eV": 1.08, "below_conduction_band_eV": 0.0, "kind": "shallow donor"}]}, "structure": {"cell": {"a": 8.696, "b": 4.885, "c": 7.823}, "sites": [["Tl", "4c", 0.0144, 0.25, 0.1761], ["Ag", "4c", 0.335, 0.25, 0.916], ["Te", "4c", 0.1842, 0.25, 0.6013]], "relaxed_in": "r²SCAN+rVV10", "starting_structure": "a measured one from the Crystallography Open Database"}, "ground_state": {"method": "r²SCAN+rVV10", "program": "our DFT code", "energy_above_hull_meV_per_atom": 0, "magnetic_order": "none"}, "repeats": [{"of": "the study of a defect in HSE06", "report": ["Our DFT code repeated one HSE06 run for each charge that counts, on the structure that was picked from VASP's runs, with its own PAW files. Counting from the valence-band top, it has (+1/0) shallow, under 0.01 eV from the conduction-band bottom by a hydrogen-like model (shallow, under 0.01 eV from the conduction-band bottom by a hydrogen-like model). VASP's values are in brackets. Any hydrogen-like estimate comes from our DFT code's own mass. The gap, the step from the supercell's k-point to the true valence-band top and the permittivity weren't repeated. Our DFT code's orbitals weren't examined, so VASP's runs decide which states count. A shallow level is a hydrogen-like estimate, and the search for a deeper state wasn't repeated.", "VASP finds no acceptor level, and the states that our DFT code repeated give none.", "The repeat doesn't remove any doubt that the notes give."], "run_times": {"this_calculation": ["Our DFT code, HSE06 single point, 2 runs (48 atoms, 1 k-point): 52 s (charged cell) and 90 s on 16 vCPUs.", "pydefect, finite-size charge corrections: 2 s on 4 vCPUs (AMD EPYC).", "Our DFT code, r²SCAN+rVV10 single point with band energies (12 atoms, 72 k-points, bands at 26 k-points): 12 s on 16 vCPUs (Intel Xeon).", "Together these used 41 vCPU-minutes."]}}], "notes_on_the_results": {"notes": ["VASP then ran HSE06 on two of the defect's structures and on the perfect cell, with the atoms held. Those are the states that were stable in r²SCAN or might become so, and the hybrid hasn't tested any other charge. The valence-band top is the perfect cell's highest level, moved by r²SCAN's step from its k-point to the true top, and the gap of 1.1 eV is HSE06's by our DFT code. These values leave out spin–orbit coupling, which narrows the ground state's gap by 0.25 eV.", "As the Fermi level rises through the gap, the defect's charge goes from +1 to 0. (+1/0) is shallow: no deeper state of its electron was found, and a hydrogen-like model with a calculated band mass of 0.27 free-electron masses binds it by under 0.01 eV. No negative state was found to be stable in the gap.", "Counting from the valence-band top, the study from r²SCAN+rVV10's energies, in the same gap, has (+1/0) shallow, under 0.01 eV from the conduction-band bottom by a hydrogen-like model.", "At a charge of +1, it has 4 Ag at 2.96 to 3.56 Å and 3 Tl at 3.54 to 3.60 Å, where Te had 4 Ag at 2.79 to 3.04 Å and 3 Tl at 3.46 to 3.60 Å.", "In HSE06 some of the charge is in a band at a charge of 0, so that state is left out.", "At a charge of −1 the extra electrons spread widely from each of the search's usual starting structures that settled in PBEsol, whose conduction band lies too low. So four distorted starting structures were relaxed again at a k-point where that band lies 0.21 eV higher. The lowest structure that kept those electrons localised gave no such state back at the usual k-point, with its atoms held. A DX centre isn't ruled out.", "These further numbers aren't settled. A state at a charge of 0 isn't counted, since some of the charge is in a band. If it is counted, then by HSE06's own states, at +1 and 0, (+1/0) lies 0.41 eV inside the conduction band. The energy of so spread an electron depends on the cell. At its one k-point, the perfect crystal's lowest empty level lies 0.63 eV above the conduction-band bottom, and the electron gains up to 0.10 eV by exchange with itself."], "on_the_method": {"known_error": "Twenty donors' levels were 0.13 eV from measured ones on average, but the eight deeper than 0.1 eV were 0.3 off and the worst 1.2."}}, "run_times": {"this_property": ["Our DFT code, r²SCAN single point, 2 runs (12 atoms): 9 s (45 k-points) and 13 s (128 k-points) on 4 vCPUs (Intel Xeon 6975P-C).", "Our DFT code, r²SCAN single point with band energies, 5 runs (12 atoms, 72 k-points): from 12 s (bands at 10 k-points) to 38 s (bands at 87 k-points) on 4 vCPUs, summing to 1.9 min.", "Our DFT code, HSE06 single point with band energies (12 atoms, 54 k-points, bands at 8 k-points): 5.2 min on 16 vCPUs (AMD EPYC).", "Our DFT code, HSE06 single point (12 atoms, 54 k-points): 2.1 min on 16 vCPUs (AMD EPYC).", "Our DFT code, r²SCAN single point with band energies (12 atoms, 72 k-points, bands at 4 k-points): 17 s on 4 vCPUs (AMD EPYC).", "Our DFT code, r²SCAN DFPT Γ-point phonons, permittivity and Born charges with their ground state (12 atoms, 72 k-points, 270-point k-mesh for the density and further k-points of its own for the field's response): 3.3 min on 16 vCPUs (AMD EPYC).", "pydefect, finite-size charge corrections, 11 runs: 2 to 3 s each on 4 vCPUs, summing to 25 s.", "Its runs, timed or not, include those on the perfect crystal, and the semilocal search for the defect's structures."]}}